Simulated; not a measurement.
{"property": "migration barrier of a dopant or an impurity", "host": "Si", "host_structure": "diamond-cubic", "guest": "Mn", "defect": "interstitial Mn", "charge": 1, "unpaired_electrons": 4, "choice_of_charge": "A rough first look in r²SCAN tried the charges +2, +1 and 0. This one was taken as the lowest of those over part of the gap. It needn't be the stable one at a given Fermi level.", "definition": "The highest point of the lowest path that was found on which the guest can travel without end in at least one direction, counted from the defect's lowest form (a form is a relaxed local minimum), at a fixed charge and spin. As for diffusion in equilibrium, the path needn't pass through that form, though a guest that starts there has to get out of it first. The guest may take a host atom's site while that atom stays beside it (within 3.3 Å for the lowest form, unless the path has a lower one, and about 4.7 Å on the way, or 0.3 Å more in the larger cell). It leaves out the energy to form the defect, and any trapping at others.", "method": "Plane-wave PAW DFT in our DFT code, on the host's r²SCAN lattice, with the supercell fixed and all atoms free. Forms were relaxed from many starts and joined by climbing-image elastic bands, in r²SCAN at 420 eV, in 64 sites with 2×2×2 k-points. The search then went on from its low forms and hops in 216 sites with one mean-value k-point. In all it took 138 relaxations and 77 bands in r²SCAN. r²SCAN's barrier is from single points on the deciding structures, at 520 eV with 2×2×2 k-points. HSE06's adds to each of those the change from r²SCAN to HSE06 in the 64-site cell, where both relaxed the forms and the bands. HSE06 had no search of its own. The number of unpaired electrons was held, and a path on which it changes could be lower. A charged cell has a uniform background, and no correction, which would nearly cancel in a barrier. There is no zero-point, thermal, spin–orbit or added dispersion term.", "known_errors": "Against measured barriers of interstitials, r²SCAN missed 13 in covalent semiconductors, mostly silicon, by 0.11 eV on average (at worst 0.75 too low); 5 of H, Li and He in TiO₂, SnO₂ and In₂O₃ by 0.42 eV on average (at worst 1.15 too low); and 10 loosely measured ones, most in nitrides, by 0.43 eV on average (at worst 1.15 too low). HSE06 did about as well. None was of a halogen or in HfO₂, ZrO₂ or Al₂O₃, and a measured barrier can include trapping or be along a harder direction. The search can miss a lower form or path. A second one, with other random starts and twice the effort, moved 3 of 97 barriers by over 0.1 eV. VASP, on the same structures, came within 0.02 eV of 18 r²SCAN barriers of closed-shell defects in hosts with a gap, on average, and 0.11 at worst.", "migration_barrier_eV": {"r2SCAN": 0.62, "HSE06": 0.61}, "r2SCAN_barrier_is_for_travel": "in all three dimensions", "directions": {"about": "These are r²SCAN's as relaxed, and those by extent count from form A. Directions and planes are in the conventional cell, and stand for their equivalents, which together may span more dimensions than one path does. All but the lowest had a lighter search, and so are upper bounds.", "r2SCAN_barriers_by_extent_of_travel_eV": {"in all three dimensions": 0.61}}, "path": {"about": "Structures and energies here are r²SCAN's as relaxed, before the final single points, and energies count from form A. A letter stands for all of a form's copies by symmetry, and a hop may be taken either way. Up to five of the lowest forms are listed, with those on the path. Other atoms than those named may lie well off their sites.", "forms": {"A": {"r2SCAN_energy_eV": 0.0, "is": "Mn between the sites. Nearest to the guest are 4 Si at 2.41 to 2.45 Å and 6 Si at 2.70 to 2.79 Å."}}, "hops": [{"hop": 1, "between": ["A", "A"], "largest_moves": "Mn by 2.4 Å", "r2SCAN_energies_along_it_eV": [0.0, 0.39, 0.61, 0.49, 0.11, 0.03], "is_the_highest": true, "its_moments_or_occupations_change_on_the_way": true}], "a_sequence_of_hops_that_repeats": [1], "at_the_highest_saddle": "Nearest to the guest are 6 Si at 2.35 to 2.41 Å."}, "other_spins_with_energies_over_this_lowest_form": [{"unpaired_electrons": 2, "lowest_form_eV": {"r2SCAN_in_the_smaller_cell": 0.73}, "top_of_its_path_eV": {"r2SCAN_in_the_smaller_cell": 1.26}}, {"unpaired_electrons": 0, "is_a_closed_shell": true, "lowest_form_eV": {"r2SCAN_in_the_smaller_cell": 1.0}, "top_of_its_path_eV": {"r2SCAN_in_the_smaller_cell": 2.4}}], "r2SCAN_as_relaxed_by_sites_in_the_supercell_eV": {"64": 0.62, "216": 0.61, "64, for the larger cell's form and saddle": 0.62}, "structures": {"about": "The cells are the host's r²SCAN ones. The atoms are those within 4.5 Å of the guest, in Å from it, as r²SCAN relaxed them. The saddle needn't lie beside the lowest form.", "space_group": "Fd-3m (227)", "conventional_cell_ang": [[5.444, 0.0, 0.0], [0.0, 5.444, 0.0], [0.0, 0.0, 5.444]], "supercell_ang": [[0.0, -16.332, 0.0], [-16.332, 0.0, 0.0], [0.0, 0.0, -16.332]], "lowest_form": ["Mn 0.00 0.00 0.00", "Si -1.39 1.39 -1.39", "Si -1.46 -1.39 1.39", "Si 1.39 1.46 1.39", "Si 1.39 -1.39 -1.46", "Si -0.01 0.01 2.70", "Si 2.70 0.01 -0.02", "Si -0.01 -2.70 -0.01", "Si 0.00 2.79 -0.01", "Si 0.00 0.01 -2.79", "Si -2.79 0.00 -0.01", "Si 1.35 -1.35 4.06", "Si 4.07 -1.35 1.35", "Si 1.35 -4.07 1.35"], "highest_saddle": ["Mn 0.00 0.00 0.00", "Si -2.14 0.68 -0.70", "Si 2.14 -0.68 0.70", "Si -0.69 2.17 0.75", "Si 0.69 -2.17 -0.75", "Si 0.71 0.76 2.18", "Si -0.71 -0.76 -2.18", "Si -2.03 -2.03 2.03", "Si 2.03 2.03 -2.03", "Si -0.69 -0.67 3.43", "Si 0.69 0.67 -3.43", "Si 0.70 3.43 -0.67", "Si -0.70 -3.43 0.67", "Si -3.45 -0.70 0.69", "Si 3.45 0.70 -0.69"]}, "warnings_in_any_run_including_those_set_aside": {"cutoff_below_recommended": "The cutoff of 420 eV is below the recommended 500 eV.", "changed_orbitals": "An atom's p, d or f electrons moved to other orbitals or atoms between two SCF runs.", "neb_electronic_states": "The barrier may be based on energies from two different electronic states.", "band_order_not_read": "Two electronic states cross at the path's highest point.", "barrier_in_doubt": "The barrier may be inaccurate.", "neb_end_point": "The last end point has a residual force of 0.099 eV/Å, so the barrier from this end point is underestimated."}, "run_times": ["a first look at one charge, with several r²SCAN relaxations side by side, in our DFT code (65 atoms): 904 s on 16 vCPUs (AMD EPYC).", "a stretch of the search, which is many r²SCAN relaxations and elastic bands, in our DFT code, 11 runs (65 to 217 atoms): 2,038 to 15,224 s each on 16 vCPUs (AMD EPYC, Intel Xeon).", "r²SCAN single point, in our DFT code, 11 runs (65 atoms): 20 to 117 s each on 16 vCPUs (AMD EPYC, Intel Xeon).", "r²SCAN single point, at the higher cutoff and on the finer mesh, in our DFT code, 2 runs (217 atoms): 353 to 469 s each on 16 vCPUs (AMD EPYC).", "relaxations in r²SCAN and then in HSE06, in our DFT code (65 atoms): 505 s on 16 vCPUs (AMD EPYC).", "elastic bands in r²SCAN and then in HSE06, with their ends' relaxations, in our DFT code (65 atoms): 1,218 s on 16 vCPUs (AMD EPYC).", "elastic bands in r²SCAN and then in HSE06, with their ends' relaxations, in our DFT code (65 atoms): 1,042 s on 32 vCPUs (AMD EPYC).", "HSE06 single point, in our DFT code (65 atoms): 217 s on 16 vCPUs (AMD EPYC)."]}